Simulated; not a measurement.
{"material": "amorphous Hf oxynitride with 46% N", "nominal_atomic_percent": {"Hf": 38.08, "N": 28.48, "O": 33.44}, "how_its_cells_were_made": "The learned potential PET-MAD-S 1.6 cooled 6 melts of about 98 atoms (starting temperature 4500 K) at 98 to 300 K/ps, with its pressure corrected to DFT's, to 45% of their starting temperature, and then to 300 K in a few ps. VASP, in r²SCAN+rVV10 without spin, then relaxed each glass's atoms and volume at 0 K. Springs kept the hot anions from pairing. So fast a quench leaves more disorder than a real glass has, and the composition may really crystallise or unmix.", "cell": "Number 1 of 6. One cell's values scatter about the glass's.", "atoms_in_the_cell": {"Hf": 38, "N": 28, "O": 34}, "structure": {"method": "A learned potential's quench, last relaxed in r²SCAN+rVV10 by our DFT code.", "cubic_cell_side_angstrom": 10.994, "positions_angstrom": {"Hf": [[7.88, 3.01, 4.93], [8.93, 3.24, 10.06], [0.45, 5.89, 9.31], [8.09, 0.34, 3.26], [9.47, 1.73, 7.32], [1.26, 7.34, 6.56], [3.55, 3.7, 9.4], [3.47, 7.33, 3.99], [7.42, 10.89, 8.27], [4.05, 0.49, 9.16], [6.78, 5.85, 4.07], [7.71, 8.13, 6.02], [3.28, 1.52, 1.54], [1.28, 2.77, 7.43], [2.44, 4.56, 1.07], [9.41, 8.48, 3.2], [3.77, 7.09, 9.97], [0.96, 7.36, 1.37], [3.71, 9.34, 1.31], [9.71, 9.34, 10.75], [2.16, 4.6, 4.08], [5.96, 0.44, 5.53], [0.64, 1.54, 10.61], [6.1, 2.9, 7.63], [3.01, 0.26, 4.73], [5.84, 3.96, 0.74], [0.01, 2.39, 4.61], [8.98, 5.26, 7.41], [4.77, 5.79, 6.43], [10.67, 10.06, 5.88], [0.98, 10.36, 2.77], [6.83, 7.89, 9.19], [9.57, 3.64, 2.18], [6.74, 8.22, 1.54], [4.52, 8.82, 7.03], [4.98, 3.27, 3.68], [1.44, 9.18, 9.28], [10.22, 5.82, 4.59]], "N": [[3.03, 3.27, 2.75], [0.07, 10.6, 9.94], [0.91, 5.58, 0.28], [4.05, 5.16, 10.83], [3.35, 10.84, 2.79], [2.38, 8.37, 0.06], [9.64, 3.5, 6.11], [5.56, 0.8, 7.87], [9.28, 2.09, 3.43], [10.88, 5.94, 7.11], [6.61, 1.62, 3.87], [10.67, 9.11, 1.57], [2.44, 2.7, 10.94], [9.9, 8.18, 5.2], [6.28, 4.17, 5.57], [4.45, 10.02, 5.41], [3.34, 9.74, 8.54], [3.29, 7.37, 6.12], [5.88, 4.77, 2.53], [5.06, 7.01, 8.4], [7.66, 7.46, 3.13], [7.52, 1.63, 6.51], [10.22, 2.58, 0.53], [4.04, 5.34, 4.51], [0.25, 1.17, 6.38], [5.98, 7.22, 5.51], [0.16, 4.17, 3.42], [6.58, 9.2, 7.46]], "O": [[1.28, 1.2, 3.72], [7.64, 3.92, 8.37], [1.41, 0.5, 1.16], [1.77, 4.39, 8.6], [7.83, 9.7, 9.85], [2.45, 6.1, 2.45], [2.14, 8.55, 2.69], [1.27, 6.42, 4.73], [9.13, 10.61, 7.17], [4.4, 4.08, 7.56], [5.2, 2.34, 1.62], [5.16, 8.3, 10.95], [10.77, 7.84, 9.99], [4.14, 0.07, 0.17], [2.03, 7.14, 8.64], [8.39, 6.1, 5.62], [4.31, 1.78, 5.19], [10.04, 10.51, 3.8], [7.9, 9.89, 1.8], [9.66, 5.0, 9.4], [7.85, 3.85, 0.63], [8.49, 4.71, 3.6], [10.75, 2.51, 8.8], [1.46, 9.85, 4.87], [10.43, 6.78, 2.8], [7.49, 10.11, 4.75], [2.73, 1.81, 8.37], [7.71, 7.4, 0.03], [8.12, 7.08, 7.93], [0.64, 9.09, 7.37], [8.38, 1.5, 9.19], [4.83, 8.13, 2.57], [1.69, 3.41, 5.61], [5.34, 2.81, 9.7]]}}, "density": {"method": "The volume that VASP's r²SCAN+rVV10 gave after the learned potential's quench.", "known_error": "It was 4% from the measured density (root mean square) in 45 oxide glasses and dense films.", "g_per_cm3": 9.65}, "thermal_conductivity": {"method": "Calculated by the harmonic theory of Allen and Feldman, in r²SCAN+rVV10 without spin, by our plane-wave PAW DFT code. That relaxed the cell's atoms again at its volume, to 0.003 eV/Å, and found its force constants by perturbation theory, at 500 eV and Γ. They were interpolated to 4×4×4 wavevectors, with the long-ranged forces of the Born charges. A mode's diffusivity sums its couplings to the others by the heat flux, and we gave that sum's delta function a Gaussian's standard deviation of 1.1 meV, which is four spacings of the lower half of the modes. The modes have Bose–Einstein statistics, and the structure is frozen at every temperature. Anharmonicity, the long free paths of sound waves, any electrons' heat and a film's interfaces are left out.", "known_error": "It usually reads low, and it failed its check on films. For about 55 bulk oxide glasses at room temperature, it gave a median 0.8 of the measured value, and 0.65 to 1.1 for eight in ten. About a quarter of those were measured as diffusivities, which we multiplied by our own heat capacities. For 19 oxide and nitride films the median was 0.8 too, but that range was 0.5 to 1.6, and it predicted the changes between one laboratory's films no better than assuming none. In–Zn and In–Ga–Zn oxides read 0.45 to 0.75, and no oxide of Hf or Zr could be checked. Other temperatures are nearly unchecked, and the cold values can be much lower still, as Si₃N₄'s was at 100 K.", "at_300_k_w_per_m_k": 0.755, "along_x_y_and_z_at_300_k_w_per_m_k": [0.775, 0.755, 0.735], "by_temperature_w_per_m_k": {"100 K": 0.391, "150 K": 0.524, "200 K": 0.625, "250 K": 0.7, "300 K": 0.755, "400 K": 0.823, "500 K": 0.862, "600 K": 0.885}}, "dielectric_response": {"method": "Perturbation theory in r²SCAN+rVV10 by our DFT code, on a shifted 2×2×2 mesh, with the ions' part from the harmonic modes at Γ. One soft mode can dominate that part in a cell.", "known_error": "These weren't themselves checked against measurements. In 356 oxide cells both constants were a median 2% above those of a method in VASP, whose static constant erred by about 25% against measured oxides. That one was 1.6 to 1.8 times too high for five of nine films with much La or Zr, and only 0.4 to 0.6 of the four highest measured constants, those of Nb₂O₅, SrTa₂O₆, LaLuO₃ and a bismuth borate.", "electronic_dielectric_constant": 5.7, "static_dielectric_constant": 23.8, "mean_born_charges_e": {"Hf": 4.85, "N": -3.31, "O": -2.69}}, "notes_on_the_results": {"remarks": ["2 of the 6 melts showed Bragg peaks at first, and ended amorphous only when cooled again, faster."]}, "run_times": ["r²SCAN+rVV10 relaxation, perturbation theory with a field and Allen–Feldman sums in our DFT code (100 atoms): 1,088 s on 16 vCPUs (AMD EPYC)."]}